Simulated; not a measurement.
{"formula": "Ba9Sc2Si6O24", "space_group": "R-3", "property": "electronic permittivity and Born charges", "method": {"name": "HSE06 perturbation theory, with the ions held, on the structure from r²SCAN", "program": "dft", "known_error": "In our tests of HSE06 on 19 crystals without moments, the electronic permittivity was typically 2% from the measured one, and at worst 35% too low."}, "notes": ["The indices and the reflectance, at normal incidence, hold well below the gap and above the vibrations, and the polarisability is by Clausius and Mossotti's relation. A single permittivity is a mean over directions, and the single index and the reflectance follow from the mean electronic permittivity. The principal indices are listed lowest first, and the birefringence is their spread.", "Tensors have x along a and y in the plane of a and b, and a Born tensor is that of the atom at its site's listed position, with a row for each direction of the field. An element's sites are numbered in the structure's order.", "The structure's stability wasn't tested in HSE06.", "The remaining notes are on the crystal's structure and ground state.", "The gap in r²SCAN is typically 20 to 30% too narrow, by our tests."], "values": {"electronic_permittivity": 3.21, "refractive_index": 1.79, "principal_refractive_indices": [1.789, 1.789, 1.8], "birefringence": 0.011, "reflectance_below_the_gap": 0.081, "electronic_polarisability_Å3_per_formula_unit": 62.8, "electronic_permittivity_tensor": [[3.2, 0, 0], [0, 3.2, 0], [0, 0, 3.24]], "born_charges_e": [{"site": "Ba1", "mean": 2.74, "tensor": [[2.61, -0.04, 0], [0.04, 2.61, 0], [0, 0, 2.99]]}, {"site": "Ba2", "mean": 2.72, "tensor": [[2.73, 0.02, 0], [-0.02, 2.73, 0], [0, 0, 2.69]]}, {"site": "Ba3", "mean": 2.73, "tensor": [[2.76, 0.11, 0.2], [0.1, 2.66, -0.18], [0.23, -0.17, 2.78]]}, {"site": "Sc", "mean": 4.03, "tensor": [[4.08, -0.02, 0], [0.02, 4.08, 0], [0, 0, 3.93]]}, {"site": "Si", "mean": 3.1, "tensor": [[3.11, 0.17, 0.05], [0.18, 2.99, -0.04], [0.02, 0.03, 3.21]]}, {"site": "O1", "mean": -2.04, "tensor": [[-2.24, 0.02, 0.04], [0.04, -2.23, -0.12], [0.08, -0.18, -1.66]]}, {"site": "O2", "mean": -2.24, "tensor": [[-1.94, 0.44, -0.27], [0.46, -2.65, 0.68], [-0.28, 0.65, -2.15]]}, {"site": "O3", "mean": -2.24, "tensor": [[-2.15, 0.55, -0.38], [0.5, -2.5, 0.46], [-0.33, 0.44, -2.06]]}, {"site": "O4", "mean": -2.02, "tensor": [[-1.61, -0.18, 0.02], [-0.18, -1.61, 0.11], [0.03, 0.13, -2.84]]}]}, "structure": {"cell": {"a": 9.882, "c": 21.979}, "sites": [["Ba", "3a", 0, 0, 0], ["Ba", "6c", 0, 0, 0.3364], ["Ba", "18f", 0.0043, 0.3103, 0.5579], ["Sc", "6c", 0, 0, 0.1646], ["Si", "18f", 0.0054, 0.359, 0.4095], ["O", "18f", 0.0046, 0.1986, 0.4263], ["O", "18f", 0.0094, 0.1774, 0.7812], ["O", "18f", 0.01, 0.8334, 0.8944], ["O", "18f", 0.0244, 0.41, 0.3394]], "relaxed_in": "r²SCAN", "starting_structure": "a calculated one from the Materials Project"}, "ground_state": {"method": "r²SCAN", "program": "dft", "energy_above_hull_meV_per_atom": 0, "magnetic_order": "none"}, "run_times": {"this_property": ["HSE06 single point (41 atoms, 9 k-points): 38 s on 16 vCPUs (Intel Xeon).", "HSE06 DFPT permittivity and Born charges with their ground state (41 atoms, 9 k-points, further k-points of its own for the field's response): 74 s on 32 vCPUs (Intel Xeon).", "Together these used 50 vCPU-minutes."]}}